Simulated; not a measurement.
{"material": "amorphous Zr₆₇Sc₂₁Hf₁₂ oxynitride with 49% N", "family": "amorphous high-κ oxides", "design": {"base": "Zr", "second": "Hf", "second_percent": 12, "third": "Sc", "third_percent": 21, "fourth": null, "fourth_percent": 0, "nitrogen": 49}, "nominal_atomic_percent": {"Hf": 4.76, "N": 29.57, "O": 30.78, "Sc": 8.33, "Zr": 26.57}, "method": "One cell of this glass, which learned potentials quenched from the melt and DFT then relaxed. One cell's values scatter about the glass's. Springs kept the hot anions from pairing. So fast a quench leaves more disorder than a real glass has, and the composition may really crystallise or unmix. VASP then calculated the cells in r²SCAN+rVV10 at one k-point, without spin. A cell counts as relaxed if no force is over 0.15 eV/Å. A learned potential proposes how the ions follow a strain or a field, and directions in which it slides are pinned. That can leave one cell's modulus a fifth too high. The moduli are Voigt's averages, an upper bound. Neighbours are counted within 1.32 times the cation's usual distance to its three nearest anions, and their means are over the cations. The mean bond length averages each kind of bond's median. The formation energy is from the elements' crystals and molecules, whose runs had their own cutoff and k-meshes, with no correction. The electrons' responses are plain r²SCAN's. The spectrum is of independent electrons on a finer mesh, with the empty bands raised by HSE06's shift. Tauc's line is fitted where α is 30,000 to 200,000 per cm, and no gap is given where it ends well below the cells' lowest transitions. The index is at 633 nm, from ε∞ in a finite field, with that spectrum's dispersion.", "check_against_measurements": {"summary": "Against measurements on dense films and bulk glasses of oxides and oxynitrides, this method's mean error, and its root-mean-square error in a change, were: density 1% low and 5% (45 cases); Young's modulus 18% low and 21% (29 cases); index 1% high and 3% (34 cases); dielectric constant κ 3% low and 37% (76 cases); Tauc gap 13% low and 23% (31 cases, and 1 with no value). Over amorphous materials of all sorts, they were 1% high and 2% for 50 bond lengths, and 1% high and 13% for 53 coordination numbers. No formation energy or thermal conductivity was compared.", "properties": {"density": {"bar": "met", "least_change_taken_as_resolved": "12%"}, "Young's modulus": {"bar": "missed, with an error in a change of 21% (23% among films), against a bar of 11% and 64% for predicting no change", "least_change_taken_as_resolved": "26%"}, "refractive index": {"bar": "missed, with an error in a change of 4.1% among films, against a bar of 3.5% and 19% for predicting no change", "least_change_taken_as_resolved": "7%"}, "dielectric constant κ": {"bar": "missed, with an error in a change of 37% (45% among films), against a bar of 15% and 90% for predicting no change", "least_change_taken_as_resolved": "57%"}, "Tauc gap": {"bar": "missed, with an error in a change of 23%, against a bar of 9% and 39% for predicting no change", "least_change_taken_as_resolved": "26%"}, "mean bond length": {"bar": "missed, with an error in a change of 2.7% among films, against a bar of 2% and 22% for predicting no change", "least_change_taken_as_resolved": "4%"}, "mean coordination number": {"bar": "missed, with an error in a change of 13% (15% among films), against a bar of 10% and 69% for predicting no change", "least_change_taken_as_resolved": "17%"}}}, "known_limit": "In the comparison with measurements, five of nine films with much La or Zr had a calculated κ of 1.6 to 1.8 times the measured one, though two of LaLuO₃ had a third too little. So a rise in κ that comes from adding either may not be real.", "atoms_in_the_cell": {"Hf": 4, "N": 29, "O": 30, "Sc": 9, "Zr": 26}, "density_g_per_cm3": 5.58, "youngs_modulus_gpa": 141.53, "mean_coordination": 5.59, "mean_bond_length_angstrom": 2.135, "formation_energy_ev_per_atom": -2.654, "static_dielectric_constant": 24.027, "refractive_index": 2.541, "tauc_gap_ev": 3.033, "bulk_modulus_gpa": 134.325, "shear_modulus_gpa": 53.432, "electronic_dielectric_constant": 5.995, "hse06_gap_between_levels_at_gamma_ev": 2.997, "failures": [], "structure_from_the_learned_potential": {"cubic_cell_side_angstrom": 10.894, "positions_angstrom": {"Hf": [[10.823, 0.214, 5.282], [9.099, 5.78, 8.988], [2.612, 0.79, 3.163], [6.46, 8.14, 9.59]], "N": [[10.19, 5.335, 5.252], [7.468, 6.88, 8.266], [9.712, 8.389, 5.157], [6.825, 9.139, 2.515], [3.711, 2.114, 1.929], [1.925, 8.648, 8.995], [10.03, 10.425, 7.296], [4.107, 7.347, 3.881], [5.136, 0.797, 6.837], [6.081, 1.495, 10.464], [7.009, 2.938, 4.888], [7.608, 9.522, 10.759], [10.329, 7.195, 8.049], [4.833, 6.14, 6.773], [8.046, 4.197, 7.582], [8.945, 4.357, 10.674], [6.336, 4.473, 10.28], [9.421, 0.197, 3.719], [2.387, 5.47, 8.09], [0.722, 3.371, 0.117], [4.797, 9.035, 8.84], [4.648, 10.49, 0.94], [1.485, 1.624, 4.673], [3.973, 7.695, 0.762], [9.78, 2.377, 5.525], [10.593, 10.2, 10.126], [8.049, 1.588, 8.212], [2.576, 2.671, 7.407], [3.164, 5.326, 1.8]], "O": [[4.839, 6.509, 9.414], [3.648, 9.977, 3.594], [6.939, 8.872, 5.676], [9.187, 7.232, 10.483], [5.256, 3.538, 7.532], [7.444, 9.519, 8.181], [7.244, 6.11, 4.734], [1.122, 9.979, 3.856], [10.717, 4.401, 8.175], [0.896, 4.263, 2.797], [3.409, 3.573, 10.461], [1.857, 10.427, 6.434], [5.77, 4.372, 2.08], [0.282, 1.743, 8.833], [1.426, 7.166, 3.513], [4.187, 8.745, 6.183], [1.948, 7.452, 6.291], [2.663, 0.426, 9.79], [9.667, 8.606, 2.481], [8.837, 1.334, 0.012], [1.903, 4.783, 5.398], [1.058, 0.947, 1.704], [8.979, 3.529, 2.437], [6.611, 6.768, 0.725], [4.325, 4.308, 4.576], [9.003, 6.135, 2.157], [0.676, 6.324, 0.368], [1.413, 8.975, 0.961], [4.122, 1.57, 4.461], [6.764, 1.496, 2.612]], "Sc": [[0.502, 3.517, 4.635], [3.326, 9.381, 10.444], [0.209, 8.074, 10.106], [1.684, 3.646, 9.063], [2.089, 7.188, 1.466], [0.123, 10.052, 2.1], [10.229, 6.945, 3.852], [0.012, 1.442, 10.866], [8.28, 9.4, 4.037]], "Zr": [[2.327, 3.518, 1.379], [5.298, 2.843, 3.432], [5.651, 7.197, 5.285], [4.719, 5.611, 0.387], [6.646, 0.102, 1.037], [10.476, 4.752, 1.107], [3.401, 7.46, 7.923], [0.636, 5.966, 6.886], [8.29, 4.648, 5.537], [3.511, 4.393, 6.695], [5.656, 9.827, 7.129], [8.475, 2.02, 3.649], [9.026, 8.496, 7.025], [7.528, 4.905, 1.283], [1.039, 10.493, 8.48], [6.56, 2.237, 6.823], [6.125, 5.266, 8.305], [7.577, 2.779, 9.918], [9.771, 2.592, 7.569], [2.515, 8.675, 4.798], [3.09, 1.189, 6.218], [8.195, 8.036, 1.241], [4.125, 1.498, 10.79], [8.744, 10.718, 9.322], [2.987, 5.61, 3.793], [4.799, 8.823, 2.295]]}}, "structure_relaxed_by_dft": {"cubic_cell_side_angstrom": 10.921, "positions_angstrom": {"Hf": [[10.846, 0.257, 5.31], [9.113, 5.8, 9.021], [2.629, 0.793, 3.153], [6.465, 8.163, 9.636]], "N": [[10.223, 5.315, 5.255], [7.482, 6.905, 8.298], [9.676, 8.349, 5.171], [6.837, 9.192, 2.519], [3.728, 2.136, 1.937], [1.924, 8.659, 9.018], [10.05, 10.422, 7.307], [4.097, 7.372, 3.881], [5.164, 0.804, 6.846], [6.101, 1.493, 10.527], [7.048, 2.954, 4.897], [7.627, 9.567, 10.798], [10.354, 7.197, 8.077], [4.838, 6.167, 6.789], [8.078, 4.244, 7.575], [8.974, 4.361, 10.724], [6.368, 4.51, 10.309], [9.454, 0.188, 3.742], [2.405, 5.469, 8.1], [0.732, 3.352, 0.1], [4.789, 9.044, 8.87], [4.63, 10.526, 0.954], [1.499, 1.618, 4.675], [3.972, 7.731, 0.761], [9.845, 2.326, 5.562], [10.616, 10.204, 10.136], [8.079, 1.63, 8.251], [2.607, 2.682, 7.403], [3.195, 5.357, 1.781]], "O": [[4.857, 6.529, 9.442], [3.637, 9.998, 3.6], [6.931, 8.911, 5.69], [9.188, 7.267, 10.501], [5.31, 3.552, 7.55], [7.445, 9.533, 8.221], [7.248, 6.161, 4.738], [1.113, 10.004, 3.88], [10.752, 4.425, 8.201], [0.962, 4.244, 2.81], [3.415, 3.538, 10.455], [1.855, 10.478, 6.459], [5.816, 4.395, 2.075], [0.27, 1.732, 8.834], [1.413, 7.186, 3.522], [4.182, 8.767, 6.206], [1.927, 7.487, 6.325], [2.629, 0.419, 9.816], [9.672, 8.637, 2.515], [8.878, 1.339, 0.007], [1.912, 4.8, 5.413], [1.069, 0.908, 1.708], [9.023, 3.566, 2.469], [6.619, 6.822, 0.743], [4.354, 4.341, 4.567], [9.027, 6.172, 2.16], [0.661, 6.323, 0.38], [1.402, 8.983, 0.954], [4.137, 1.588, 4.448], [6.806, 1.504, 2.628]], "Sc": [[0.525, 3.515, 4.643], [3.296, 9.394, 10.494], [0.21, 8.068, 10.125], [1.697, 3.635, 9.067], [2.068, 7.204, 1.48], [0.133, 10.054, 2.141], [10.239, 6.946, 3.844], [0.041, 1.408, 10.891], [8.286, 9.429, 4.066]], "Zr": [[2.376, 3.546, 1.334], [5.313, 2.862, 3.413], [5.645, 7.231, 5.297], [4.77, 5.668, 0.399], [6.658, 0.101, 1.061], [10.524, 4.71, 1.12], [3.405, 7.489, 7.946], [0.643, 5.973, 6.905], [8.291, 4.693, 5.521], [3.534, 4.409, 6.693], [5.657, 9.848, 7.158], [8.512, 2.028, 3.655], [9.048, 8.505, 7.046], [7.574, 4.944, 1.284], [1.042, 10.506, 8.497], [6.595, 2.239, 6.836], [6.133, 5.296, 8.323], [7.585, 2.769, 9.974], [9.808, 2.636, 7.585], [2.502, 8.696, 4.818], [3.112, 1.193, 6.21], [8.218, 8.072, 1.253], [4.123, 1.476, 10.812], [8.763, 10.741, 9.341], [2.989, 5.613, 3.785], [4.809, 8.843, 2.314]]}}, "run_times": ["melt and quench on the learned potential PET-MAD-S 1.6 (with VASP's single points, to correct its pressure), 6 runs (96 to 101 atoms): 3,348 to 11,970 s each on 4 vCPUs (AMD EPYC, Intel Xeon).", "r²SCAN+rVV10 relaxation in VASP, 6 runs (96 to 101 atoms): 837 to 2,851 s each on 16 vCPUs (AMD EPYC, Intel Xeon).", "r²SCAN response to a field in VASP, 4 runs (98 to 101 atoms): 1,474 to 3,246 s each on 16 vCPUs (AMD EPYC, Intel Xeon).", "r²SCAN+rVV10 force constants in VASP, 4 runs (98 to 101 atoms): 669 to 1,084 s each on 16 vCPUs (AMD EPYC, Intel Xeon).", "r²SCAN+rVV10 elastic constants in VASP, 6 runs (96 to 101 atoms): 844 to 1,454 s each on 16 vCPUs (AMD EPYC).", "HSE06 levels in VASP, 4 runs (98 to 101 atoms): 324 to 378 s each on 16 vCPUs (AMD EPYC, Intel Xeon).", "r²SCAN optical spectrum in VASP, 4 runs (98 to 101 atoms): 1,070 to 1,193 s each on 16 vCPUs (AMD EPYC)."]}